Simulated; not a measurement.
{"formula": "SrLaMn2O6", "space_group": "I-42m", "property": "electric field gradients and quadrupole couplings", "method": {"name": "r²SCAN+U (U = 1.7 eV on Mn)", "program": "dft", "known_error": "In our tests on 74 crystals, none a known magnet or with a U, 83 quadrupole couplings lay typically 10% from the measured ones, but small ones can be far off, and in four salts with nearly degenerate d orbitals Fe's Mössbauer splittings were mostly 1.6 to 3 times too large."}, "notes": ["The gradients are for atoms at rest. Vzz is the tensor's principal value of largest size. A coupling is the size of eQVzz/h, for the isotope's tabulated quadrupole moment Q (Stone, IAEA, INDC(NDS)-0833, 2021). A site's number counts its element's sites in the structure's order.", "The gradients are those of the magnetic state, whose order, uneven filling of the orbitals or slight distortion can give a site a gradient or an asymmetry that the structure's symmetry forbids. Where it makes a site's atoms differ, the largest is given. An NQR line leaves out the hyperfine field of that order, which would split it.", "The remaining notes are on the crystal's structure and ground state.", "r²SCAN+U can choose the wrong magnetic order, or give one to a crystal that really has none."], "caution": "Some of these results are doubtful; see the notes after them.", "values": {"sites": {"Sr": {"Vzz_1e21_V_per_m2": -2.81, "asymmetry": 0.0, "isotope": "87Sr", "quadrupole_coupling_size_MHz": 20.7, "highest_NQR_line_MHz": 3.45}, "La": {"Vzz_1e21_V_per_m2": -7.48, "asymmetry": 0.0, "isotope": "139La", "quadrupole_coupling_size_MHz": 37.3, "highest_NQR_line_MHz": 7.99}, "Mn": {"Vzz_1e21_V_per_m2": -0.21, "asymmetry": 0.0, "Vzz_axis": "along c (towards a neighbouring O)", "isotope": "55Mn", "quadrupole_coupling_size_MHz": 1.71, "highest_NQR_line_MHz": 0.512}, "O1": {"Vzz_1e21_V_per_m2": 9.65, "asymmetry": 0.28, "isotope": "17O", "quadrupole_coupling_size_MHz": 5.97, "highest_NQR_line_MHz": 1.76}, "O2": {"Vzz_1e21_V_per_m2": 9.43, "asymmetry": 0.31, "isotope": "17O", "quadrupole_coupling_size_MHz": 5.84, "highest_NQR_line_MHz": 1.72}}}, "structure": {"cell": {"a": 5.431, "c": 7.807}, "sites": [["Sr", "2a", 0, 0, 0], ["La", "2b", 0, 0, 0.5], ["Mn", "4d", 0, 0.5, 0.25], ["O", "4c", 0, 0.5, 0], ["O", "8i", 0.2156, 0.2156, 0.2553]], "relaxed_in": "r²SCAN+U (U = 1.7 eV on Mn)", "starting_structure": "a calculated one from the Alexandria database"}, "ground_state": {"method": "r²SCAN+U", "program": "dft", "energy_above_hull_meV_per_atom": 0, "magnetic_order": "ferromagnetic"}, "notes_on_the_results": {"notes": ["By Löwdin's projections, Mn's d orbitals hold 5.02 electrons, and dxy + dx²−y² − (dxz + dyz)/2 − dz² is −0.03, with z along the axis of Vzz. These counts move charge from anions to cations, so they compare only between sites with like neighbours, and to about 0.03 electron. A positive imbalance makes Vzz more positive, but uneven p orbitals, which aren't counted, often outweigh it.", "At Sr, La, O1 and O2, a coarser mesh of k-points may change the gradient by up to a quarter, or by 0.04 × 10²¹ V/m² where it is small.", "The remaining notes are on the crystal's structure and ground state.", "The electrons with a U may settle in several states, and this is the lowest that a search found in this cell.", "The crystal comes out as a metal with its U, which suits insulators: a U favours moments, and an order of charges or orbitals that would open a gap can be missed."]}, "run_times": {"this_property": ["r²SCAN+U single point with electric field gradients, 2 runs (10 atoms, spin-polarised): 45 s (12×12×12 k-mesh) and 66 s (15×15×15 k-mesh) on 16 vCPUs (AMD EPYC).", "r²SCAN+U single point (10 atoms, 1,024 k-points, spin-polarised): 42 s on 16 vCPUs (AMD EPYC).", "Together these used 41 vCPU-minutes."]}}